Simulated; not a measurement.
{"formula": "Li4NiRuO6", "space_group": "C2", "property": "magnetic ground state among collinear orders", "method": {"name": "r²SCAN+U (U = 2.4 eV on Ni)", "program": "dft", "known_error": "On oxides and halides with a U in our tests, it told rightly whether a magnet has a net moment or is an antiferromagnet in 158 of 184, missed measured ordered moments by 0.3 μB on average, and gave an order to 10 of 11 that really have none. Its competing phases and elements may have used any of our builds. Put on one zero, their energies agreed within 0.13 meV per atom in nine of ten, but about one magnetic run in fifty ended in another state."}, "notes": ["The moments are spins alone, and a site's is that within a sphere whose radius is about 0.4 of its atom's shortest bond. That holds only a third to three quarters of a 4d or 5d ion's spin.", "A label such as O1 counts that element's sites, in the structure's order."], "caution": "Some of these results are doubtful; see the notes after them.", "values": {"magnetic_order": "antiferromagnetic", "kind_of_order_is_decided_in_this_method": true, "net_moment_μB_per_formula_unit": 0.0, "site_moments_μB": {"Ni": [1.09, -1.09], "Ru": [1.5, -1.5], "O1": [0.15, -0.15], "O2": [0.03, -0.03], "O3": [0.23, -0.23]}, "list_of_orders": [{"order": "the ground state's order (spins opposed in 1/3 of the Ni–Ru pairs at 2.90 Å, all at 5.02 Å and half of the Ni–Ni pairs at 5.09 Å)", "energy_meV_per_magnetic_atom": -34}, {"order": "spins opposed in 1/3 of the Ni–Ru pairs at 2.90 Å, none at 5.02 Å and none of the Ni–Ni pairs at 5.09 Å", "energy_meV_per_magnetic_atom": -33}, {"order": "spins opposed in 2/3 of the Ni–Ru pairs at 2.90 Å, half at 5.02 Å and half of the Ni–Ni pairs at 5.09 Å", "energy_meV_per_magnetic_atom": -12.4}, {"order": "parallel spins", "energy_meV_per_magnetic_atom": 0}, {"order": "spins opposed in all of the Ni–Ru pairs at 2.90 Å, none at 5.02 Å and half of the Ni–Ni pairs at 5.09 Å", "energy_meV_per_magnetic_atom": 12.4}, {"order": "Ni opposed to Ru (spins opposed in all of the Ni–Ru pairs at 2.90 Å, all at 5.02 Å and none of the Ni–Ni pairs at 5.09 Å)", "energy_meV_per_magnetic_atom": 14.1}]}, "structure": {"cell": {"a": 5.074, "b": 8.605, "c": 5.082, "beta": 110.71}, "sites": [["Li", "2a", 0, 0, 0], ["Li", "2a", 0, 0.3244, 0], ["Li", "2a", 0, 0.6466, 0], ["Li", "2b", 0, 0.1599, 0.5], ["Ni", "2b", 0, 0.4947, 0.5], ["Ru", "2b", 0, 0.8309, 0.5], ["O", "4c", 0.2219, 0.6589, 0.7314], ["O", "4c", 0.2495, 0.8374, 0.2816], ["O", "4c", 0.2419, 0.9841, 0.7426]], "relaxed_in": "r²SCAN+U (U = 2.4 eV on Ni)", "starting_structure": "a calculated one from the Open Quantum Materials Database"}, "ground_state": {"method": "r²SCAN+U", "program": "dft", "energy_above_hull_meV_per_atom": 1}, "notes_on_the_results": {"notes": ["By their coarse meshes of k-points, the list's energies can be several meV off.", "Spins are opposed in 1/3 of the Ni–Ru pairs at 2.90 Å.", "This is the lowest state found from 13 collinear starts. The list's distances and energies, per Ni or Ru atom, are from rougher runs with fewer k-points, on the structure relaxed from parallel spins. With the two compared states relaxed and with the full k-points, this state lies 36 meV per Ni or Ru atom below parallel spins. The list leaves out further states, from −12.0 up.", "The electrons with a U may settle in several states, and this is the lowest that a search found in this cell.", "The crystal has moments on Ru, which has no U, and in our tests on such compounds the gap in r²SCAN+U was typically a third of HSE06's.", "The ground state leaves out spin–orbit coupling, which is strong on Ru, and can change or remove the moments, and with them the order and any gap."]}}